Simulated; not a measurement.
{"formula": "Sn5SeS4", "space_group": "C2/m", "property": "relaxed structure and formation energy", "method": {"name": "r²SCAN+rVV10", "program": "our DFT code"}, "notes": ["A learned potential took the relaxation's first steps, and DFT finished it. No distortion of lower symmetry was looked for, except any that an order of spins or orbitals brings, so the crystal may be unstable against one.", "The values with spin–orbit coupling rest on a further run, with no atom moved. All the others leave it out. In our tests on six compounds, our DFT code and VASP differed by 0.01 eV per atom on average in the coupling's effect on the formation energy.", "The hull is built from a list of measured and predicted phases of these elements, in the same method. Most of those were relaxed by a learned potential and then loosely by DFT, which in a few left the potential's cell as it was.", "A label such as Sn1 counts that element's sites, in the structure's order.", "The formation energy is relative to grey Sn, trigonal Se and orthorhombic S₈.", "Our list of phases has no other structure of this formula, so none was compared.", "Its two gaps alone don't show whether spin–orbit coupling has inverted the bands."], "caution": "Some of these results are doubtful; see the notes after them.", "values": {"formation_energy_eV_per_atom": -0.429, "energy_above_hull_meV_per_atom": 84, "cohesive_energy_eV_per_atom": 3.66, "band_gap_eV": 0.0, "states_at_fermi_level_per_eV_per_atom": 0.009, "unenhanced_sommerfeld_coefficient_mJ_per_K2_per_mol_of_atoms": 0.02, "density_g_per_cm3": 5.39, "volume_Å3_per_atom": 24.67, "magnetic_order": "none", "formation_energy_with_spin_orbit_eV_per_atom": -0.418, "band_gap_with_spin_orbit_eV": 0.15, "dimensions_of_bonding": 3, "is_polar": false, "nearest_neighbours_Å": {"Sn–S": 2.84, "Sn–Se": 2.96}, "neighbours": {"Sn1": "6 S (2 at 2.89 and 4 at 2.90 Å) [SnS₆ octahedron]", "Sn2": "5 S (2 at 2.87 and 3 at 2.92 Å) and 1 Se at 2.96 Å [SnS₅Se octahedron]", "Sn3": "4 S (1 at 2.84, 2 at 2.89 and 1 at 2.96 Å) and 2 Se at 2.97 Å [SnS₄Se₂ octahedron]", "Se": "6 Sn (2 at 2.96 and 4 at 2.97 Å)", "S1": "6 Sn (2 at 2.87, 3 at 2.89 and 1 at 2.96 Å)", "S2": "6 Sn (1 at 2.84, 2 at 2.90 and 3 at 2.92 Å)"}, "lowest_mixture_of_other_formulas": [{"formula": "SnS", "space_group": "Pnma", "share_of_atoms": 0.8, "formation_energy_eV_per_atom": -0.522, "structure_is_from": "the Materials Project"}, {"formula": "SnSe", "space_group": "Pnma", "share_of_atoms": 0.2, "formation_energy_eV_per_atom": -0.478, "structure_is_from": "the Materials Project"}], "energy_above_that_mixture_meV_per_atom": 84}, "measured": ["Measured on SnS0.8Se0.2 (alloy, orthorhombic, Pnma): smallest direct gap 1.2 eV (film, UV-Vis transmission)."], "structure": {"cell": {"a": 13.652, "b": 4.116, "c": 10.084, "beta": 119.44}, "sites": [["Sn", "2a", 0, 0, 0], ["Sn", "4i", 0.2024, 0, 0.8048], ["Sn", "4i", 0.3973, 0, 0.6065], ["Se", "2c", 0, 0, 0.5], ["S", "4i", 0.2015, 0, 0.2948], ["S", "4i", 0.4044, 0, 0.1044]], "relaxed_in": "r²SCAN+rVV10", "before_relaxation": {"source": "a calculated one from the Alexandria database", "space_group": "C2/m", "cell": {"a": 13.8, "b": 4.158, "c": 10.194, "beta": 119.5}, "sites": [["Sn", "2a", 0, 0, 0], ["Sn", "4i", 0.2027, 0, 0.8051], ["Sn", "4i", 0.3972, 0, 0.606], ["Se", "2c", 0, 0, 0.5], ["S", "4i", 0.2015, 0, 0.2957], ["S", "4i", 0.4034, 0, 0.1032]]}}, "notes_on_the_results": {"notes": ["The states at the Fermi level are averaged over about 0.1 eV. The mesh of k-points doesn't resolve so few, so they and the Sommerfeld coefficient are only rough.", "Through its 6 S, Sn1 shares edges with 12 Sn, and corners with 6 Sn (Sn–S–Sn 176 to 177°). Through its 1 Se and 5 S, Sn2 shares edges with 12 Sn, and corners with 6 Sn (Sn–S/Se–Sn 177 to 180°). Through its 2 Se and 4 S, Sn3 shares edges with 12 Sn, and corners with 6 Sn (Sn–S/Se–Sn 176 to 180°).", "The relaxed crystal is itself among the listed phases, one from Alexandria.", "No moments survive from a start with parallel spins.", "Any gap is under 0.05 eV, as the valence and conduction bands touch or nearly do. They are at most 0.02 eV apart.", "Its bands, in r²SCAN+rVV10, touch or overlap only slightly, and that functional can close a real gap."], "on_the_method": {"known_error": "On compounds with a large volume per atom in our tests, it missed measured formation enthalpies by 0.06 eV per atom and volumes by 1.7% on average. Its competing phases and elements may have used any of our builds. Put on one zero, their energies agreed within 0.13 meV per atom in nine of ten, but about one magnetic run in fifty ended in another state."}}, "run_times": {"relaxation_and_ground_state": ["The learned potential PET-MAD, first guess at the structure, which DFT may not use (10 atoms): 11 s on 4 vCPUs (Intel Xeon).", "Our DFT code, r²SCAN+rVV10 single point, 3 runs (10 atoms, 48 k-points): from 8 s (light settings) to 18 s (spin-polarised) on 4 vCPUs (AMD EPYC), summing to 38 s.", "Our DFT code, r²SCAN+rVV10 relaxation, 2 runs (10 atoms): 12 s (144 k-points, 4 steps) and 14 s (108 k-points, 7 steps) on 16 vCPUs (AMD EPYC).", "Our DFT code, r²SCAN+rVV10 single point with band energies, 3 runs (10 atoms, 108 k-points): from 10 s (bands at 52 k-points) to 16 s (bands at 158 k-points) on 16 vCPUs (AMD EPYC), summing to 37 s.", "Our DFT code, r²SCAN+rVV10 single point with band energies (10 atoms, 108 k-points, bands at 7 k-points): 14 s on 4 vCPUs (AMD EPYC).", "Our DFT code, r²SCAN+rVV10 single point with density of states (10 atoms, 108 k-points, 864-point k-mesh for the density of states): 13 s on 16 vCPUs (AMD EPYC).", "Our DFT code, r²SCAN+rVV10+SOC single point with density of states (10 atoms, 108 k-points, 864-point k-mesh for the density of states): 37 s on 16 vCPUs (AMD EPYC).", "Our DFT code, r²SCAN+rVV10+SOC single point with band energies, 2 runs (10 atoms, 108 k-points): 15 s (bands at 11 k-points) and 1.9 min (with a search for the band edges over many further k-points) on 16 vCPUs (AMD EPYC).", "Together these used 68 vCPU-minutes."]}}